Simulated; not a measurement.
{"formula": "Na2ScPuS4", "space_group": "P2/m", "property": "relaxed structure and formation energy", "method": {"name": "r²SCAN", "program": "dft", "known_error": "On compounds of Pa to Cm in our tests, with or without rVV10, it missed over 50 measured formation enthalpies by 0.07 to 0.08 eV per atom and 147 volumes by 2.2% on average."}, "notes": ["A learned potential took the relaxation's first steps, and DFT finished it. No distortion of lower symmetry was looked for, except any that an order of spins or orbitals brings, so the crystal may be unstable against one.", "The values with spin–orbit coupling rest on a further run, with no atom moved and the spins started along c. All the others leave it out. With Pa to Cm we haven't tested the coupling's effect on the formation energy against measurement, and it can differ much between functionals and between programs.", "The hull is built from a list of measured and predicted phases of these elements, in the same method. Most of those were relaxed by a learned potential and then loosely by DFT, which in a few left the potential's cell as it was.", "In our tests the cohesive energies of 22 transition metals missed by 0.4 eV per atom on average, and a compound carries its elements' errors in proportion.", "In our tests the cohesive energies of Th to Cm missed by up to 1 eV per atom.", "The density takes Pu's mass number as 244.", "A label such as Na1 counts that element's sites, in the structure's order.", "The formation energy is relative to bcc Na, hcp Sc (ferromagnetic in r²SCAN, unlike the real metal; the moments lower that metal by about 40 meV per Sc atom), distorted δ-Pu (not its usual form, antiferromagnetic in r²SCAN, unlike the real metal) and orthorhombic S₈.", "Our list of phases has no other structure of this formula, so none was compared.", "A partly filled 5f shell has several states in r²SCAN, and a calculation can end in one that is up to 0.1 eV per atom above the lowest, with another gap and another ranking of the magnetic orders.", "The moments on plutonium are the spins alone, without the orbital moment, which opposes the spin and is usually as large or larger. The real moments on plutonium, and their order, may be quite different, or they may vanish. With five 5f electrons plutonium's real moment is about 1 μB at most, and with six it is zero, so a larger spin here doesn't mean a larger real moment.", "Plutonium has no stable isotope, so this crystal is radioactive.", "With spin–orbit coupling a gap in r²SCAN is usually too narrow, so it needn't be nearer the real one than the gap without.", "r²SCAN can choose the wrong magnetic order, or give one to a crystal that really has none."], "structure": {"cell": {"a": 6.84, "b": 3.914, "c": 6.952, "beta": 108.86}, "sites": [["Na", "1a", 0, 0, 0], ["Na", "1e", 0.5, 0.5, 0], ["Sc", "1f", 0, 0.5, 0.5], ["Pu", "1g", 0.5, 0, 0.5], ["S", "2m", 0.2253, 0, 0.7199], ["S", "2n", 0.2395, 0.5, 0.2727]], "relaxed_in": "r²SCAN", "before_relaxation": {"source": "a calculated one from the Alexandria database", "space_group": "P2/m", "cell": {"a": 6.767, "b": 3.918, "c": 7.005, "beta": 108.91}, "sites": [["Na", "1a", 0, 0, 0], ["Na", "1e", 0.5, 0.5, 0], ["Sc", "1f", 0, 0.5, 0.5], ["Pu", "1g", 0.5, 0, 0.5], ["S", "2m", 0.2274, 0, 0.7191], ["S", "2n", 0.2459, 0.5, 0.2768]]}}, "values": {"formation_energy_eV_per_atom": -1.957, "energy_above_hull_meV_per_atom": 22, "cohesive_energy_eV_per_atom": 4.61, "band_gap_eV": 0.85, "gap_is_direct": false, "least_direct_gap_eV": 0.93, "density_g_per_cm3": 4.37, "volume_Å3_per_atom": 22.01, "magnetic_order": "antiferromagnetic", "kind_of_order_is_decided_in_this_method": true, "net_moment_μB_per_formula_unit": 0.0, "formation_energy_with_spin_orbit_eV_per_atom": -1.948, "band_gap_with_spin_orbit_eV": 0.73, "dimensions_of_bonding": 3, "is_polar": false, "nearest_neighbours_Å": {"Sc–S": 2.62, "Pu–S": 2.77, "Na–S": 2.85}, "neighbours": {"Na1": "6 S at 2.85 Å [NaS₆ octahedron, angles 82 to 98°]", "Na2": "6 S (4 at 2.96 and 2 at 2.99 Å) [NaS₆ octahedron, angles 83 to 97°]", "Sc": "6 S (2 at 2.62 and 4 at 2.65 Å) [ScS₆ octahedron, angles 85 to 95°]", "Pu": "6 S (4 at 2.77 and 2 at 2.78 Å) [PuS₆ octahedron, angles 84 to 96°]", "S1": "2 Sc at 2.65 Å, 1 Pu at 2.78 Å and 3 Na (1 at 2.85 and 2 at 2.96 Å)", "S2": "1 Sc at 2.62 Å, 2 Pu at 2.77 Å and 3 Na (2 at 2.85 and 1 at 2.99 Å)"}, "shortest_distances_of_other_pairs_Å": {"Na–Na": 3.91, "Sc–Sc": 3.91, "Pu–Pu": 3.91, "Sc–Pu": 3.94, "Na–Sc": 3.99, "Na–Pu": 3.99}, "lowest_mixture_of_other_formulas": [{"formula": "NaPuS2", "space_group": "R-3m", "share_of_atoms": 0.5, "formation_energy_eV_per_atom": -1.938, "structure_is_by_analogy": true}, {"formula": "NaScS2", "space_group": "R-3m", "share_of_atoms": 0.5, "formation_energy_eV_per_atom": -2.018, "structure_is_from": "the Materials Project"}], "energy_above_that_mixture_meV_per_atom": 22}, "notes_on_the_results": {"notes": ["Through its 6 S, Na1 shares edges with 6 Na, 4 Sc and 2 Pu, and corners with 6 Pu. Through its 6 S, Na2 shares edges with 6 Na, 2 Sc and 4 Pu, and corners with 6 Sc. Through its 6 S, Sc shares edges with 6 Na, 2 Sc and 4 Pu, and corners with 6 Na. Through its 6 S, Pu shares edges with 6 Na, 4 Sc and 2 Pu, and corners with 6 Na.", "Its gap is called direct or indirect in the zone of the magnetic cell, which is twice as large as the crystal's primitive cell and folds its bands. r²SCAN puts the filled 5f levels of plutonium too high and the empty ones too low, so the real gap may be much wider than r²SCAN's."]}, "run_times": {"relaxation_and_ground_state": ["The learned potential PET-OMat, first guess at the structure, which DFT may not use (8 atoms): 10 s on 4 vCPUs (AMD EPYC).", "r²SCAN single point, 7 runs (8 atoms, spin-polarised): from 35 s (54 k-points) to 76 s (120 k-points, light settings) on 4 vCPUs (Intel Xeon), summing to 6.8 min.", "r²SCAN single point, 11 runs (spin-polarised): from 14 s (16 atoms, 60 k-points, light settings) to 63 s (16 atoms, 120 k-points) on 16 vCPUs, summing to 4.7 min.", "r²SCAN relaxation, 2 runs (spin-polarised, 5 steps): 53 s (8 atoms, 120 k-points) and 55 s (16 atoms, 60 k-points) on 16 vCPUs.", "r²SCAN single point with band energies, 3 runs (16 atoms, spin-polarised): from 36 s (48 k-points, bands at 13 k-points) to 62 s (120 k-points, bands at 117 k-points) on 16 vCPUs (Intel Xeon), summing to 2.6 min.", "r²SCAN+SOC single point with band energies, 2 runs (16 atoms, 48 k-points): 3.4 min (bands at 13 k-points) and 14 min (with a search for the band edges over many further k-points) on 16 vCPUs (Intel Xeon).", "Together these used 7.5 vCPU-hours."]}}